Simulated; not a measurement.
{"formula": "PrAlO3", "space_group": "R-3c", "property": "the electronic and static permittivities, Born charges and optical vibrations at Γ", "method": {"name": "the dielectric response, starting from the crystal as relaxed in HSEsol", "program": "our DFT code", "run_in": "HSEsol", "as_run": ["Our DFT code calculated the response to a field and the vibrations at Γ by perturbation theory in HSEsol, for the relaxed crystal."], "by_quantity": ["birefringence: HSEsol, of the electrons alone, at long wavelengths; in size", "refractive index: HSEsol, of the electrons alone, at long wavelengths"], "in_general": "Perturbation theory gives the electronic permittivity and, except in most magnets, the Born charges. Where it can't take the ground state's functional, another stands in. Harmonic vibrations give the ions' part. Against measurements, r²SCAN's electronic permittivity was typically 5% off (HSE06's 2%), at worst 31% high or 66% low, and the top frequency 3%. Across 120 crystals, r²SCAN's static permittivity was typically 4% off below 20, and 21% above. Our DFT code gives the electrons' response and force constants. A repeat uses VASP. Our own scripts take slopes where runs give only forces or Berry phases, impose symmetry and sum rules, find the modes, and apply Gonze and Lee's formulas.", "caveats": ["Our PAW files hold the 4f electrons of Pr in the core, as those of a trivalent ion, so its 4f moments and levels are left out unless a method treats that shell by name."]}, "notes": ["Our DFT code calculated the response to a field and the vibrations at Γ by perturbation theory in HSEsol, for the relaxed crystal."], "values": {"electronic_permittivity": 4.14, "static_permittivity": 22.0, "refractive_index": 2.036, "birefringence": 0.02, "lowest_optical_vibration_at_Γ_in_cm⁻¹": 60, "highest_vibration_at_Γ_without_the_longitudinal_shift_in_cm⁻¹": 791, "highest_vibration_at_Γ_with_the_longitudinal_shift_in_cm⁻¹": 791}, "structure": {"cell": {"a": 5.308, "c": 12.87}, "sites": [["Pr", "6a", 0, 0, 0.25], ["Al", "6b", 0, 0, 0], ["O", "18e", 0.4576, 0, 0.25]], "relaxed_in": "HSEsol", "starting_structure": "a calculated one from the Materials Project"}, "notes_on_the_results": {"notes": ["Electronic permittivity ε∞, with the ions held: 4.17 in the plane of a and b and 4.09 along c, with a mean of 4.14. Well below the gap and above the vibrations, the mean gives a refractive index of 2.036, and the birefringence is 0.020, with the lower index for a field along c.", "Born charges in e, as means over directions: Pr +4.23, Al +2.96, O −2.39.", "Static permittivity, with the ions free and the cell held: 19.5 in the plane of a and b and 27.0 along c, with a mean of 22.0. Of the 17.9 that the ions add to the mean, 7.04 comes from the vibration at 206 cm⁻¹ (kinetic energy 52% O, 33% Pr and 16% Al), 6.33 from that at 165 cm⁻¹ (54% O, 34% Pr and 13% Al) and 2.91 from that at 444 cm⁻¹ (61% Al and 39% O). The polar vibrations' mean frequency, weighted by what each adds and taken over inverse squares, is 206 cm⁻¹.", "Optical vibrations at Γ, without the longitudinal shift, run from 60 to 791 cm⁻¹, and number 27. The lowest one's kinetic energy is 89% O and 11% Pr, and the highest one's 100% O. With the field that a long polar wave brings, the polar vibrations reach 770 cm⁻¹ at most, so the highest frequency is still the 791 of one that isn't polar."]}, "run_times": {"this_calculation": ["Our DFT code, HSEsol DFPT Γ-point phonons with their ground state (10 atoms, 108 k-points): 6.4 min on 16 vCPUs (AMD EPYC).", "Our DFT code, HSEsol single point (10 atoms, 3×3×3 k-mesh): 11 s on 16 vCPUs (AMD EPYC).", "Our DFT code, HSEsol DFPT permittivity and Born charges with their ground state (10 atoms, 3×3×3 k-mesh, 4×4×4 k-mesh for the field's response in a reduced basis, 3×3×3 k-mesh for the exact exchange in that response): 6.6 min on 16 vCPUs (AMD EPYC).", "Together these used 3.5 vCPU-hours."]}}